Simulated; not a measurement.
{"formula": "NpPt", "space_group": "Cmcm", "property": "surface energy and work function", "of": {"face": "(1 1 0)", "termination": "Np, with Pt at 0.99 Å beneath it as cut"}, "method": {"name": "r²SCAN on a slab", "program": "dft", "known_error": "In our r²SCAN tests on four faces of Fe and Ni, work functions were 0.25 to 1.0 eV too low, and Fe's mean surface energy matched measurement; other magnets' are untested."}, "notes": ["The slab was started in the crystal's magnetic order, and no other was tried at the face.", "Its f electrons can settle in other orbitals than the crystal's, which isn't checked directly. In our tests that moved a metal's surface energy by about 0.1 J/m², and made an oxide's far too high.", "The surface stress is rough: in our test on one face of a metal, it went from 0.8 to 1.9 N/m with the mesh and the thickness.", "The moments are sizes, for each element's outermost atoms, however deep those lie. Each is within a sphere whose radius is about 0.4 of its atom's shortest bond, so a change in that bond at the face changes the value by that alone.", "The cut breaks 23.5 Np–Pt (2.98 to 3.14 Å) and 3.9 Np–Np (3.66 Å) bonds per nm², for the two new faces together.", "The slab is bare and stoichiometric. A learned potential (PET-OMat) chose its cut and starting positions, from which r²SCAN relaxed it. A reconstruction may have been missed, and no other thickness was tried.", "The values leave out spin–orbit coupling.", "The remaining notes are on the crystal's structure and ground state.", "A partly filled 5f shell has several states in r²SCAN, and a calculation can end in one that is up to 0.1 eV per atom above the lowest, with another gap and another ranking of the magnetic orders. In our tests, r²SCAN's volumes for metals with moments on uranium, plutonium or americium ran from 6% too small to 15% too large.", "The ground state's moments on neptunium are the spins alone, without the orbital moments that spin–orbit coupling brings. The real moments on neptunium, and their order, may be quite different, and in many such metals they vanish.", "DFT can miss strong correlation in the 5f bands of neptunium, so the real states at the Fermi level may be quite different.", "r²SCAN can give a metal moments that are too large, or that the real one lacks, and can choose the wrong order."], "caution": "The crystal's structure or ground state is in some doubt; see the notes after the results.", "structure": {"cell": {"a": 3.874, "b": 10.844, "c": 4.434}, "sites": [["Np", "4c", 0, 0.136, 0.25], ["Pt", "4c", 0, 0.4066, 0.25]], "relaxed_in": "r²SCAN", "starting_structure": "a calculated one from the Materials Project", "slab": {"atoms": 24, "thickness_A": 10.9, "surface_cell": {"a": 7.27, "b": 7.28, "gamma": 104.9}}}, "values": {"surface_energy_J_per_m2": 1.34, "work_function_eV": 2.43, "tensile_surface_stress_averaged_over_directions_N_per_m": 1.4, "outer_atoms_move_out_from_slab_middle_A": {"Np": -0.14}, "moment_within_spheres_of_topmost_atoms_μB": {"Np": 3.76}, "their_moment_within_spheres_in_the_crystal_μB": {"Np": 3.62}}, "ground_state": {"method": "r²SCAN", "program": "dft", "energy_above_hull_meV_per_atom": 0, "magnetic_order": "antiferromagnetic"}, "notes_on_the_results": {"notes": ["Another cut of this face gives 1.28 J/m².", "The remaining notes are on the crystal's structure and ground state.", "In its magnetic order, a distortion strains the crystal by up to 0.2% and shifts atoms by up to 0.03 Å, which is averaged out in the structure that is given.", "Spin–orbit coupling takes the ground state's density of states at the Fermi level from 0.71 to 0.87 per eV per atom. So large a change may come from a sharp peak, and is then unreliable."]}, "run_times": {"this_property": ["The learned potential PET-OMat, first guess at the structure, which DFT may not use (8 atoms): 10 s on 4 vCPUs (Intel Xeon).", "The learned potential PET-OMat, screening and relaxations of candidate slabs, 3 runs (at most 96 atoms): from 31 s (1 face) to 95 s (13 faces) on 16 vCPUs, summing to 2.6 min.", "r²SCAN relaxation in a fixed cell, with its SCF unconverged, 5 runs (spin-polarised, cell with vacuum): from 3.4 min (24 atoms, 25 k-points) to 11 min (24 atoms, 35 k-points) on 16 vCPUs, summing to 33 min.", "r²SCAN relaxation in a fixed cell, 5 runs (spin-polarised, cell with vacuum): from 28 min (16 atoms, 49 k-points, 5 steps) to 2.0 h (24 atoms, 35 k-points, 6 steps) on 32 vCPUs (Intel Xeon), summing to 6.0 h.", "r²SCAN single point, with its SCF unconverged, 7 runs (spin-polarised): from 6.8 min (8 atoms, 1,200 k-points) to 30 min (24 atoms, 64 k-points, cell with vacuum) on 16 vCPUs, summing to 2.2 h.", "r²SCAN single point, 8 runs (spin-polarised): from 15 min (8 atoms, 1,050 k-points) to 2.7 h (24 atoms, 64 k-points, cell with vacuum) on 32 vCPUs (Intel Xeon), summing to 7.7 h.", "Together these used 483 vCPU-hours.", "These runs were for 5 cuts of its faces together."]}}